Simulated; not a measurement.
{"material": "amorphous Si₇₂Al₂₈ oxynitride with 51% N", "nominal_atomic_percent": {"Al": 11.28, "N": 30.45, "O": 29.26, "Si": 29.01}, "how_its_cells_were_made": "The learned potential PET-MAD-S 1.6 cooled 6 melts of about 101 atoms (starting temperature 3700 to 4100 K) at 82 to 89 K/ps, with its pressure corrected to DFT's, to 45% of their starting temperature, and then to 300 K in a few ps. VASP, in r²SCAN+rVV10 without spin, then relaxed each glass's atoms and volume at 0 K. Springs kept the hot anions from pairing. So fast a quench leaves more disorder than a real glass has, and the composition may really crystallise or unmix.", "cells": 6, "density": {"method": "The volume that VASP's r²SCAN+rVV10 gave after the learned potential's quench.", "known_error": "It was 4% from the measured density (root mean square) in 45 oxide glasses and dense films.", "g_per_cm3": 2.89}, "thermal_conductivity": {"method": "Calculated by the harmonic theory of Allen and Feldman, in r²SCAN+rVV10 without spin, by our plane-wave PAW DFT code. That relaxed each cell's atoms again at its volume, to 0.003 eV/Å, and found its force constants by perturbation theory, at 500 eV and Γ. They were interpolated to 4×4×4 wavevectors, with the long-ranged forces of the Born charges. A mode's diffusivity sums its couplings to the others by the heat flux, and we gave that sum's delta function a Gaussian's standard deviation of 1.6 to 1.7 meV, which is four spacings of the lower half of the modes. The modes have Bose–Einstein statistics, and the structure is frozen at every temperature. Anharmonicity, the long free paths of sound waves, any electrons' heat and a film's interfaces are left out.", "known_error": "It usually reads low, and it failed its check on films. For about 55 bulk oxide glasses at room temperature, it gave a median 0.8 of the measured value, and 0.65 to 1.1 for eight in ten. About a quarter of those were measured as diffusivities, which we multiplied by our own heat capacities. For 19 oxide and nitride films the median was 0.8 too, but that range was 0.5 to 1.6, and it predicted the changes between one laboratory's films no better than assuming none. In–Zn and In–Ga–Zn oxides read 0.45 to 0.75, and no oxide of Hf or Zr could be checked. Other temperatures are nearly unchecked, and the cold values can be much lower still, as Si₃N₄'s was at 100 K.", "numerical_tests": "In tests on three to fourteen oxide cells each, other k-points, a higher cutoff or HSE06 moved the value at 300 K by under 2%. Twice the atoms moved Al₂O₃'s by 2%, and SiO₂'s by −1 ± 8%. VASP's force constants, with our own sum, agreed within 3% in two cells.", "cautions": ["Some of these results are doubtful; see the notes after them."], "at_300_k_w_per_m_k": 1.26, "its_standard_error_over_the_cells": 0.03, "by_cell_at_300_k_w_per_m_k": {"1": 1.31, "2": 1.34, "3": 1.31, "4": 1.22, "5": 1.15, "6": 1.24}, "thermal_diffusivity_at_300_k_mm2_per_s": 0.606, "by_temperature_w_per_m_k": {"100 K": 0.488, "150 K": 0.771, "200 K": 0.985, "250 K": 1.14, "300 K": 1.26, "400 K": 1.43, "500 K": 1.52, "600 K": 1.58}, "notes_on_the_results": {"cautions": ["In every cell, halving or doubling the Gaussian changes the value at 100 K by 10 to 14%."]}}, "minimum_thermal_conductivity": {"method": "Cahill and Pohl's formula, for comparison, with the speeds of sound from Voigt's averages of VASP's r²SCAN+rVV10 elastic constants. For those a learned potential proposed how the ions follow a strain.", "known_error": "For about 75 oxides and nitrides, the value at 300 K was a median 1.0 times the measured one, and 0.7 to 1.6 for eight in ten. Such cells' Young's moduli average about a fifth under the measured ones, so the speeds are probably a tenth low.", "longitudinal_and_transverse_speeds_km_per_s": [8.64, 4.98], "at_300_k_w_per_m_k": 1.5, "at_high_temperature_w_per_m_k": 2.0}, "thermodynamics": {"method": "Our harmonic sums over the same r²SCAN+rVV10 modes of our DFT code, at constant volume.", "known_error": "They weren't checked against measurements. They leave out anharmonicity, expansion, the glass transition and the configurational entropy.", "heat_capacity_j_per_g_k": {"100 K": 0.197, "150 K": 0.355, "200 K": 0.497, "250 K": 0.62, "300 K": 0.722, "400 K": 0.873, "500 K": 0.973, "600 K": 1.04}, "vibrational_entropy_at_300_k_j_per_k_and_mole_of_atoms": 11.6, "zero_point_energy_mev_per_atom": 105.0}, "vibrations": {"method": "Our sums over the same harmonic r²SCAN+rVV10 modes and Allen–Feldman diffusivities of our DFT code, with the cells pooled. A participation ratio is 1 where all atoms share a mode's energy equally.", "known_error": "They weren't checked against measurements. In four cells of various glasses, VASP's wavenumbers agreed within about 5 cm⁻¹ (root mean square). So small a cell describes the lowest band poorly, and overstates a localised mode's participation ratio.", "columns": ["per cent of the modes", "their mean diffusivity in mm²/s", "per cent of the conductivity at 300 K", "their mean participation ratio at Γ", "per cent of the infrared intensity at Γ, by the Born charges of every cell"], "by_wavenumber_per_cm": {"0 to 100": [1.6, 1.84, 8.1, 0.31, 0.1], "100 to 200": [9.2, 0.863, 21.5, 0.46, 0.7], "200 to 300": [13.0, 0.719, 23.5, 0.47, 1.8], "300 to 400": [13.7, 0.632, 19.5, 0.49, 4.6], "400 to 500": [11.7, 0.514, 11.8, 0.48, 7.9], "500 to 600": [8.6, 0.426, 6.0, 0.42, 6.6], "600 to 700": [8.6, 0.356, 4.1, 0.36, 8.5], "700 to 800": [8.3, 0.244, 2.2, 0.3, 13.0], "800 to 900": [7.5, 0.214, 1.3, 0.21, 17.8], "900 to 1000": [6.9, 0.218, 0.9, 0.17, 19.0], "1000 to 1100": [6.2, 0.243, 0.7, 0.16, 12.8], "1100 to 1200": [3.8, 0.232, 0.3, 0.11, 5.6], "1200 to 1300": [0.9, 0.103, 0.0, 0.04, 1.1], "1300 to 1400": [0.1, 0.104, 0.0, 0.03, 0.4]}}, "dielectric_response": {"method": "Perturbation theory in r²SCAN+rVV10 by our DFT code, on a shifted 2×2×2 mesh, with the ions' part from the harmonic modes at Γ. One soft mode can dominate that part in a cell, so these are medians over every cell.", "known_error": "These weren't themselves checked against measurements. In 356 oxide cells both constants were a median 2% above those of a method in VASP, whose static constant erred by about 25% against measured oxides. That one was 1.6 to 1.8 times too high for five of nine films with much La or Zr, and only 0.4 to 0.6 of the four highest measured constants, those of Nb₂O₅, SrTa₂O₆, LaLuO₃ and a bismuth borate.", "electronic_dielectric_constant": 3.29, "static_dielectric_constant": 7.33, "mean_born_charges_e": {"Al": 2.78, "N": -2.26, "O": -1.94, "Si": 3.24}}, "run_times": ["r²SCAN+rVV10 relaxation, perturbation theory with a field and Allen–Feldman sums in our DFT code, 6 runs (99 to 104 atoms): 267 to 468 s each on 16 vCPUs (AMD EPYC)."]}